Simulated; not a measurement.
{"formula": "Ba3ZrRu2O9", "space_group": "P6_3/mmc", "property": "a calculation that gave no result", "of": {"calculation": "the electrons' response", "settings": {"functional": "hse06"}}, "method": {"name": "the electrons' response in HSE06, for the crystal as relaxed in r²SCAN", "program": "dft"}, "notes": ["The remaining notes are on the crystal's structure and ground state.", "Without a U, r²SCAN can turn an insulating oxide or halide with moments into a metal.", "r²SCAN can give a metal moments that are too large, or that the real one lacks, and can choose the wrong order."], "caution": "The crystal's structure or ground state is in some doubt; see the notes after the results.", "structure": {"cell": {"a": 5.804, "c": 14.29}, "sites": [["Ba", "2b", 0, 0, 0.25], ["Ba", "4f", "1/3", "2/3", 0.0922], ["Zr", "2a", 0, 0, 0], ["Ru", "4f", "1/3", "2/3", 0.6637], ["O", "6h", 0.5105, 0.021, 0.25], ["O", "12k", 0.1704, 0.3408, 0.5833]], "relaxed_in": "r²SCAN", "starting_structure": "a measured one from the Crystallography Open Database"}, "ground_state": {"method": "r²SCAN", "program": "dft", "energy_above_hull_meV_per_atom": 6, "magnetic_order": "ferromagnetic", "kind_of_order_is_decided_in_this_method": false}, "notes_on_the_results": {"notes": ["The electrons, or their response, did not reach self-consistency.", "The remaining notes are on the crystal's structure and ground state.", "The magnetic order is undecided, since the lowest states are too close to rank with confidence.", "The Ru ions lie on a symmetry axis and, by a rough count from the net moment, may have their d level partly filled. Uniform strains that split it led to no clearly lower state, but no run started from a Jahn–Teller distortion that alternates from ion to ion. So r²SCAN could have missed a gap that needs such a distortion, or an order of the orbitals or charges.", "The ground state leaves out spin–orbit coupling, which is strong on Ru, and can change or remove the moments, and with them the order and any gap."]}, "run_times": {"this_calculation": ["HSE06 single point (30 atoms, 32 k-points, spin-polarised): 5.0 min on 16 vCPUs (AMD EPYC).", "HSE06 DFPT permittivity and Born charges with their ground state, stopped by an error, 2 runs (30 atoms, 32 k-points, spin-polarised): 11 to 13 min each on 32 vCPUs (AMD EPYC).", "Together these used 14 vCPU-hours."]}}